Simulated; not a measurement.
{"formula": "Pd14AuSb", "space_group": "Amm2", "property": "electric field gradients and quadrupole couplings", "method": {"name": "r²SCAN", "program": "our DFT code", "known_error": "These runs use our DFT code's usual PAW data, as the ground state did."}, "notes": ["The gradients are for atoms at rest. Vzz is the tensor's principal value of largest size. A coupling is the size of eQVzz/h, for the isotope's tabulated quadrupole moment Q (Stone, IAEA, INDC(NDS)-0833, 2021). A site's number counts its element's sites in the structure's order.", "Spin–orbit coupling is left out, which can move the gradients at and beside Au and Sb. In our tests it moved some heavy elements' by next to nothing, and Bi's in Bi₂Se₃ by over half.", "The gradients are those of the magnetic state, whose order, uneven filling of the orbitals or slight distortion can give a site a gradient or an asymmetry that the structure's symmetry forbids. Where it makes a site's atoms differ, the largest is given. An NQR line leaves out the hyperfine field of that order, which would split it."], "caution": "Some of these results are doubtful; see the notes after them.", "structure": {"cell": {"a": 9.12, "b": 5.673, "c": 9.544}, "sites": [["Pd", "2a", 0, 0, 0], ["Pd", "2a", 0, 0, 0.499], ["Pd", "4c", 0.2458, 0, 0.1711], ["Pd", "4c", 0.2485, 0, 0.6708], ["Pd", "4d", 0, 0.2494, 0.7494], ["Pd", "4e", 0.5, 0.249, 0.0928], ["Pd", "8f", 0.2489, 0.2482, 0.9213], ["Au", "2b", 0.5, 0, 0.3419], ["Sb", "2b", 0.5, 0, 0.8419]], "relaxed_in": "r²SCAN", "starting_structure": "a calculated one from the Alexandria database"}, "values": {"sites": {"Pd1": {"Vzz_1e21_V_per_m2": 1.65, "asymmetry": 0.28, "isotope": "105Pd", "quadrupole_coupling_size_MHz": 26.3, "highest_NQR_line_MHz": 7.78}, "Pd2": {"Vzz_1e21_V_per_m2": 1.2, "asymmetry": 0.41, "isotope": "105Pd", "quadrupole_coupling_size_MHz": 19.2, "highest_NQR_line_MHz": 5.57}, "Pd3": {"Vzz_1e21_V_per_m2": -0.91, "asymmetry": 0.4, "isotope": "105Pd", "quadrupole_coupling_size_MHz": 14.4, "highest_NQR_line_MHz": 4.21}, "Pd4": {"Vzz_1e21_V_per_m2": 2.0, "asymmetry": 0.19, "isotope": "105Pd", "quadrupole_coupling_size_MHz": 31.9, "highest_NQR_line_MHz": 9.51}, "Pd5": {"Vzz_1e21_V_per_m2": 0.75, "asymmetry": 0.47, "isotope": "105Pd", "quadrupole_coupling_size_MHz": 12.0, "highest_NQR_line_MHz": 3.45}, "Pd6": {"Vzz_1e21_V_per_m2": 6.87, "asymmetry": 0.16, "isotope": "105Pd", "quadrupole_coupling_size_MHz": 110, "highest_NQR_line_MHz": 32.7}, "Pd7": {"Vzz_1e21_V_per_m2": 2.48, "asymmetry": 0.54, "isotope": "105Pd", "quadrupole_coupling_size_MHz": 39.6, "highest_NQR_line_MHz": 11.3}, "Au": {"Vzz_1e21_V_per_m2": 15.0, "asymmetry": 0.24, "Vzz_axis": "along b (towards a neighbouring Sb)", "isotope": "197Au", "quadrupole_coupling_size_MHz": 198, "highest_NQR_line_MHz": 100}, "Sb": {"Vzz_1e21_V_per_m2": 9.38, "asymmetry": 0.2, "isotope": "121Sb", "quadrupole_coupling_size_MHz": 123, "highest_NQR_line_MHz": 36.7}}}, "ground_state": {"method": "r²SCAN", "program": "our DFT code", "energy_above_hull_meV_per_atom": 47, "magnetic_order": "ferromagnetic", "kind_of_order_is_decided_in_this_method": false}, "notes_on_the_results": {"notes": ["By Löwdin's projections in our DFT code, Au's d orbitals hold 9.70 electrons, and dxy + dx²−y² − (dxz + dyz)/2 − dz² is +0.06, with z along the axis of Vzz. These counts move charge from anions to cations, so they compare only between sites with like neighbours, and to about 0.03 electron. A positive imbalance makes Vzz more positive, but uneven p orbitals, which aren't counted, often outweigh it.", "The gradient at Pd1, Pd2, Pd3, Pd4, Pd5, Pd6 and Pd7 is what is left of large parts that cancel. In our repeats of gradients over 0.3 × 10²¹ V/m² that passed our other checks, our DFT code's and VASP's sizes differed by over a quarter at 3 of 36 sites of Pd.", "The gradient at Au is less sure than the known error says. Those of linear gold(I) were 11 to 38% too small, and those of square-planar gold(III) up to 1.9 mm/s off, most of all where the measured one is near zero.", "At Pd1, Pd2, Pd3, Pd4, Pd5, Pd6, Pd7 and Sb, a coarser mesh of k-points may change the gradient by up to a quarter, or by 0.04 × 10²¹ V/m² where it is small.", "The remaining notes are on the crystal's structure and ground state.", "The magnetic order is undecided, since the lowest states are too close to rank with confidence. DFT often gives a metal weak moments that the real one lacks, so this one's may not be real."]}, "run_times": {"this_property": ["Our DFT code, r²SCAN single point with electric field gradients (16 atoms, 864 k-points, spin-polarised): 4.4 min on 16 vCPUs (Intel Xeon).", "Our DFT code, r²SCAN single point with electric field gradients on a coarser k-mesh as a check (16 atoms, 360 k-points, spin-polarised): 2.0 min on 16 vCPUs (Intel Xeon).", "Our DFT code, r²SCAN single point (16 atoms, 960 k-points, spin-polarised): 5.3 min on 16 vCPUs (Intel Xeon).", "Together these used 3.1 vCPU-hours."]}}